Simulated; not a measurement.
{"subject": "Diffusion of one C adatom on bare α-Al₂O₃(0001)", "series": ["Adatoms on bare α-Al₂O₃(0001), in which the adatom changes", "C adatoms on bare faces of compounds and semiconductors, in which the substrate changes"], "substrate": "The cell has Al₅₆O₈₄ and one adatom, in 12.58 × 12.58 Å at 120°, and is 22.3 Å high. The slab was cut from the bulk crystal, with 4 Al–O₃–Al layers, of which the lowest is held. Its back is bare. Its lattice constants are r²SCAN+rVV10's. The clean slab was relaxed in each semilocal method, also from one random shake, which found nothing lower by over 0.02 eV.", "method": {"r²SCAN+rVV10": "Plane-wave PAW in the DFT code, with a cutoff of 570 eV (the middle of a smooth one), 2 × 2 k-points centred on Γ, Gaussian smearing of 0.01 eV extrapolated to zero, and a dipole correction. Spin is collinear, with a free moment. Each site and saddle is converged to 0.03 eV/Å on DFT's own forces, and each saddle's DFT curvature along its path is negative or nearly zero, unless a doubt says otherwise. Forces had an SCF tolerance of 1e-6 eV an atom, which is looser than the default. Each energy had the default, and the program's search for lower electronic states.", "rev-vdW-DF2": "Converged in the same way in the same cell, with a cutoff of 510 eV. Its points began at r²SCAN+rVV10's, and it had no search of its own for other sites or paths.", "PBEsol": "Converged in the same way in the same cell, with a cutoff of 510 eV. Its points began at r²SCAN+rVV10's, and it had no search of its own for other sites or paths.", "HSE06+D3(BJ)": "Single points on r²SCAN+rVV10's structures, at 510 eV, with the search for lower electronic states. D3 has its published weights, under which its coefficients can jump along a path, so the barriers are HSE06's without it. Only each route's highest saddle was repeated.", "search": "The learned potential PET-MAD-S v1.6.0 and then PET-OMat-S v1.0.0, corrected to this case's 80 r²SCAN+rVV10 points, proposed the structures. From 11 unlike places it found 4 sites and traced 9 paths between sites. Exchange with the surface's atoms isn't covered. Every energy here is DFT's, but which sites a saddle joins, and the stability of each point in other directions, rest on that corrected potential. Routes that stop at a minimum beneath the surface weren't sought.", "left_out": "The energies have no zero-point or thermal part, and no spin–orbit coupling. The cell is neutral, and the surface has no defects but those named."}, "known_errors": ["Against 87 measured barriers on flat faces, mostly of metals, r²SCAN+rVV10's median error is 26% (0.08 eV), more often too high than too low, which misses our mark of 20%. Between cases that share an adatom or a substrate and differ by over 0.1 eV, it has the right order in 169 of 186 pairs, with a mean error of 47% of the mean difference. The measurements have errors too, and those of different laboratories sometimes differ severalfold. Only 9 of them aren't on metals (Ge(001), Si(001), TiO2(110), graphene), and there the median error is 31% (0.09 eV), or 26% in PBEsol.", "Against 26 measured adsorption energies of metal atoms, nearly all on metals, r²SCAN+rVV10's median error is 26% (0.53 eV; always guessing the measured median gives 15%), and it binds too strongly in 21. That misses our mark of 10%.", "A harder search from other starts, begun on another potential, was made for 19 random cases of this sort (4 slower ones, on the less symmetric faces above all, had not ended, and may do worse). It changed 1 of 18 barriers by over 0.03 eV (+0.12 eV), and 3 more had a value in only one of the searches. Rearranged structures are only met by chance, and it met one over 0.1 eV below the usual search's lowest in 4 of those cases. In one its lowest site was 0.1 eV (3%) lower.", "Thicker or wider slabs of this sort weren't tried with an adatom."], "meanings": "An adsorption energy is from the clean slab and the free atom, and is negative where the atom binds. A barrier for hopping is the highest saddle on the lowest route that was found from the adatom's lowest site to a copy of it, less that site's energy. A structure counts as rearranged, and not as a site, if an atom of the slab has left its place, or if the adatom lies over 2 Å below where it would touch the slab from above (by covalent radii).", "energies_eV": {"barrier for hopping, in the easiest direction": {"r²SCAN+rVV10": 1.469, "rev-vdW-DF2": 1.154, "PBEsol": 1.118, "HSE06": 1.434}, "adsorption energy": {"r²SCAN+rVV10": -2.38, "rev-vdW-DF2": -2.503, "PBEsol": -2.686, "HSE06+D3(BJ)": -2.339}}, "agreement_between_methods": ["The barrier for hopping spans 0.351 eV among these 4 methods, or 27% of their mean size.", "The adsorption energy spans 0.347 eV among these 4 methods, or 14% of their mean size.", "They agree on the sign of each energy that more than one of them gives."], "rates_per_second": {"about": "At 25, 100, 250 and 400 °C, for crossing one copy of that saddle from the site that its barrier counts from, by transition-state theory with no tunnelling or recrossing. The prefactors haven't been checked against measurements, and an error of 0.1 eV in a barrier changes a rate 49-fold at 25 °C and 5.6-fold at 400 °C.", "hopping, in the easiest direction": {"prefactor": "6.2e12, 7.8e12, 1.1e13, 1.4e13 (assumed to be kT/h, so these rates may be tenfold off or more)", "r²SCAN+rVV10": "9.2e-13, 1.1e-7, 7.7e-2, 1.4e2", "rev-vdW-DF2": "1.9e-7, 2.0e-3, 8.3e1, 3.2e4", "PBEsol": "7.9e-7, 6.2e-3, 1.8e2, 6.0e4", "HSE06": "3.6e-12, 3.3e-7, 1.7e-1, 2.6e2", "fastest_over_slowest": "8.6e5, 5.5e4, 2.4e3, 4.2e2"}}, "routes_in_r²SCAN+rVV10": {"barrier for hopping, in the easiest direction": "Routes of this height span the whole plane. On the corrected potential one of them has 4 moves, of 1.0, 1.9, 0.9 and 2.0 Å, and advances by (-4.5, 1.5) Å."}, "sites_and_saddles_in_r²SCAN+rVV10": {"lowest site": {"nearest_neighbours_A": "1 O at 1.43, 1 Al at 1.97", "height_over_the_clean_slab's_outermost_atom_A": 1.34, "most_displaced_atom_of_the_slab": "Al, by 0.49 Å", "adatom's_Bader_charge_e": -0.18, "adatom's_Hirshfeld_moment_muB": 0.01, "highest_filled_and_lowest_empty_level_at_the_sampled_k_points_from_the_vacuum_eV": {"r²SCAN+rVV10": [-4.82, -2.42], "HSE06+D3(BJ)": [-5.33, -2.04]}, "atoms_around_the_adatom_A": "C 0.00 0.00 0.00; O -0.05 0.01 -1.43; Al 0.26 -1.75 -0.87; Al -1.59 0.47 -2.40; O 2.51 0.44 -1.50; O 0.91 2.45 -1.52; O -2.67 -0.63 -1.48; Al 1.18 1.02 -2.71; O -1.94 1.98 -1.49; O 1.79 -2.21 -1.49; O -1.03 -2.68 -1.48; Al -0.65 3.05 -1.27; Al 2.90 -1.10 -2.34; O -0.43 1.42 -3.62; O -1.26 -0.96 -3.61; O 1.53 -0.59 -3.63; Al -2.43 -2.13 -2.60"}, "saddle of the hop": {"energy_over_the_lowest_site_eV": 1.469, "nearest_neighbours_A": "1 O at 1.74, 1 O at 1.97, 1 Al at 2.06", "height_over_the_clean_slab's_outermost_atom_A": 1.29, "most_displaced_atom_of_the_slab": "Al, by 0.41 Å", "adatom's_Bader_charge_e": -0.35, "adatom's_Hirshfeld_moment_muB": -0.01, "highest_filled_and_lowest_empty_level_at_the_sampled_k_points_from_the_vacuum_eV": {"r²SCAN+rVV10": [-4.3, -1.91], "HSE06+D3(BJ)": [-4.92, -1.46]}, "adatom's_rough_share_of_the_motion_along_the_path": 0.62, "atoms_around_the_adatom_A": "C 0.00 0.00 0.00; O 0.41 1.16 -1.23; O -0.23 -1.28 -1.48; Al -1.76 -0.58 -0.91; Al 0.90 -0.25 -2.39; O -2.14 0.96 -1.56; O 2.41 -0.64 -1.50; Al 1.74 2.32 -1.20; Al -1.00 1.86 -2.66; O -0.50 0.30 -3.60; O -3.02 -1.70 -1.40; Al 2.69 -2.28 -1.24; O -1.14 3.32 -1.44; Al -0.02 -2.81 -2.60; O 1.39 -3.33 -1.45; O 3.32 1.79 -1.43; O 1.97 0.80 -3.55; O -1.17 -3.71 -1.42; O 1.16 -1.66 -3.62"}, "other site 1": {"energy_over_the_lowest_site_eV": 0.749, "nearest_neighbours_A": "1 O at 1.52, 1 Al at 2.21", "height_over_the_clean_slab's_outermost_atom_A": 1.39, "most_displaced_atom_of_the_slab": "Al, by 0.40 Å", "adatom's_Bader_charge_e": -0.22, "adatom's_Hirshfeld_moment_muB": 1.5, "cell's_moment_muB": 2.0, "highest_filled_and_lowest_empty_level_at_the_sampled_k_points_from_the_vacuum_eV": {"r²SCAN+rVV10": [-4.24, -2.21]}, "atoms_around_the_adatom_A": "C 0.00 0.00 0.00; O 0.12 -0.83 -1.27; Al -0.37 1.92 -1.04; O 1.16 1.52 -1.70; O -1.73 1.06 -1.65; Al -1.37 -0.46 -2.45; Al 0.47 -2.55 -1.36; Al 1.44 0.10 -2.81; O 2.75 -0.51 -1.57; O -2.45 -1.59 -1.54; O -0.19 0.44 -3.71; O -0.66 3.60 -1.48; O -0.81 -3.63 -1.51; O 2.04 -3.14 -1.52; O -0.97 -1.94 -3.59"}}, "clean_surface": {"band_edges_on_a_Γ_centred_3x3_mesh_from_the_vacuum_eV": {"r²SCAN+rVV10": [-6.64, -1.28], "HSE06+D3(BJ)": [-7.36, -1.19]}, "the_same_at_the_k_points_of_the_adatom's_runs,_which_can_miss_the_edges": {"r²SCAN+rVV10": [-6.65, -1.28], "HSE06+D3(BJ)": [-7.36, -1.19]}}, "free_atom": {"moment_muB": {"r²SCAN+rVV10": 2.0, "rev-vdW-DF2": 2.0, "PBEsol": 2.0, "HSE06+D3(BJ)": 2.0}}, "run_times": ["r²SCAN+rVV10 relaxation of a clean slab (140 atoms): 122 s on 16 vCPUs (AMD EPYC).", "search for sites and paths on the learned potential PET-MAD-S v1.6.0 (141 atoms): 1,345 s on 16 vCPUs (Intel Xeon).", "r²SCAN+rVV10 single points that steer the search in the DFT code, 20 runs (141 atoms): 197 to 1,230 s each on 16 vCPUs (AMD EPYC, AMD EPYC 9755, Intel Xeon, Intel Xeon 6975P-C).", "search for sites and paths on the learned potential PET-OMat-S v1.0.0, corrected to the DFT points so far, 4 runs (141 atoms): 1,382 to 4,130 s each on 16 vCPUs (AMD EPYC).", "r²SCAN+rVV10 points that settle a minimum, and its search for lower states, in the DFT code, 2 runs (141 atoms): 1,106 to 1,905 s each on 16 vCPUs (Intel Xeon, Intel Xeon 6975P-C).", "r²SCAN+rVV10 points that settle a saddle, and its search for lower states, in the DFT code, 2 runs (141 atoms): 3,514 to 4,998 s each on 16 vCPUs (AMD EPYC, Intel Xeon).", "r²SCAN+rVV10 single point of a clean slab, with the search for lower states, in the DFT code (140 atoms): 86 s on 16 vCPUs (AMD EPYC).", "r²SCAN+rVV10 states of a free atom in the DFT code (1 atoms): 98 s on 8 vCPUs (Intel Xeon).", "r²SCAN+rVV10 single point of a clean slab, for its band edges, in the DFT code (140 atoms): 7 s on one H200.", "r²SCAN+rVV10 single points for the adatom's vibrations in the DFT code, 2 runs (141 atoms): 209 to 990 s each on 16 vCPUs (AMD EPYC).", "rev-vdW-DF2 relaxation of a clean slab, 2 runs (140 atoms): 38 to 156 s each on 16 vCPUs (AMD EPYC).", "rev-vdW-DF2 single point of a clean slab, with the search for lower states, in the DFT code (140 atoms): 111 s on 16 vCPUs (AMD EPYC).", "rev-vdW-DF2 states of a free atom in the DFT code (1 atoms): 228 s on 8 vCPUs (AMD EPYC 9755).", "rev-vdW-DF2 points that settle a minimum, and its search for lower states, in the DFT code (141 atoms): 519 s on 16 vCPUs (AMD EPYC).", "rev-vdW-DF2 points that settle a saddle, and its search for lower states, in the DFT code (141 atoms): 481 s on 16 vCPUs (Intel Xeon).", "PBEsol relaxation of a clean slab, 2 runs (140 atoms): 20 to 128 s each on 16 vCPUs (AMD EPYC).", "PBEsol single point of a clean slab, with the search for lower states, in the DFT code (140 atoms): 84 s on 16 vCPUs (AMD EPYC).", "PBEsol states of a free atom in the DFT code (1 atoms): 78 s on 8 vCPUs (Intel Xeon).", "PBEsol points that settle a minimum, and its search for lower states, in the DFT code (141 atoms): 494 s on 16 vCPUs (Intel Xeon).", "PBEsol points that settle a saddle, and its search for lower states, in the DFT code (141 atoms): 692 s on 16 vCPUs (Intel Xeon).", "HSE06+D3(BJ) single point of a clean slab, with the search for lower states, in the DFT code (140 atoms): 36 s on one H200.", "HSE06+D3(BJ) states of a free atom in the DFT code (1 atoms): 157 s on 8 vCPUs (AMD EPYC 9755).", "HSE06+D3(BJ) single point of a clean slab, for its band edges, in the DFT code (140 atoms): 9 s on one H200.", "HSE06+D3(BJ) single points, with the search for lower states, in the DFT code (141 atoms): 86 s on one H100."]}